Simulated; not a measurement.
{"formula": "SrZnGa2Sn", "space_group": "Imm2", "property": "relaxed structure and formation energy", "method": {"name": "r²SCAN", "program": "dft", "known_error": "On alloys and other crystals with few anions or none in our tests, it missed measured formation enthalpies by 0.05 eV per atom and volumes by 1.5% on average. Its competing phases and elements may have used any of our builds. Put on one zero, their energies agreed within 0.13 meV per atom in nine of ten, but about one magnetic run in fifty ended in another state."}, "notes": ["A learned potential took the relaxation's first steps, and DFT finished it. No distortion of lower symmetry was looked for, except any that an order of spins or orbitals brings, so the crystal may be unstable against one.", "The values with spin–orbit coupling rest on a further run, with no atom moved. All the others leave it out.", "The hull is built from a list of measured and predicted phases of these elements, in the same method. Most of those were relaxed by a learned potential and then loosely by DFT, which in a few left the potential's cell as it was.", "The states at the Fermi level are averaged over about 0.1 eV.", "A label such as Ga1 counts that element's sites, in the structure's order.", "Our list of phases has no other structure of this formula, so none was compared.", "r²SCAN puts grey tin, the reference for Sn, about 0.1 eV per atom too far below white tin, the metal (against the real difference in Mehl et al., arXiv:2010.07168). So a metal's formation energy can be about 0.1 eV too high for each Sn atom, as our fit to measured intermetallics also finds, with a wide scatter. That changes its energy above the hull only where elemental Sn is a competing phase."], "structure": {"cell": {"a": 4.502, "b": 4.561, "c": 11.054}, "sites": [["Sr", "2a", 0, 0, 0], ["Zn", "2a", 0, 0, 0.384], ["Ga", "2a", 0, 0, 0.6066], ["Ga", "2b", 0, 0.5, 0.7494], ["Sn", "2b", 0, 0.5, 0.2511]], "relaxed_in": "r²SCAN", "before_relaxation": {"source": "a calculated one from the Alexandria database", "space_group": "Imm2", "cell": {"a": 4.511, "b": 4.643, "c": 11.217}, "sites": [["Sr", "2a", 0, 0, 0], ["Zn", "2a", 0, 0, 0.3838], ["Ga", "2a", 0, 0, 0.606], ["Ga", "2b", 0, 0.5, 0.7467], ["Sn", "2b", 0, 0.5, 0.2515]]}}, "values": {"formation_energy_eV_per_atom": -0.404, "energy_above_hull_meV_per_atom": 35, "cohesive_energy_eV_per_atom": 2.85, "band_gap_eV": 0.0, "states_at_fermi_level_per_eV_per_atom": 0.18, "unenhanced_sommerfeld_coefficient_mJ_per_K2_per_mol_of_atoms": 0.43, "density_g_per_cm3": 6.02, "volume_Å3_per_atom": 22.7, "magnetic_order": "none", "formation_energy_with_spin_orbit_eV_per_atom": -0.404, "band_gap_with_spin_orbit_eV": 0.0, "states_at_fermi_level_with_spin_orbit_per_eV_per_atom": 0.18, "dimensions_of_bonding": 3, "is_polar": true, "nearest_neighbours_Å": {"Zn–Ga": 2.46, "Zn–Sn": 2.71, "Sr–Ga": 3.41}, "neighbours": {"Sr": "8 Ga (4 at 3.41, 2 at 3.56 and 2 at 3.59 Å), 4 Zn at 3.45 Å and 4 Sn (2 at 3.55 and 2 at 3.59 Å)", "Zn": "3 Ga (1 at 2.46 and 2 at 2.70 Å), 2 Sn at 2.71 Å and 4 Sr at 3.45 Å", "Ga1": "1 Zn at 2.46 Å, 2 Sn at 2.76 Å, 2 Ga at 2.77 Å and 4 Sr at 3.41 Å", "Ga2": "2 Zn at 2.70 Å, 2 Ga at 2.77 Å, 4 Sn at 3.20 Å and 4 Sr (2 at 3.56 and 2 at 3.59 Å) [distorted cuboctahedron]", "Sn": "2 Zn at 2.71 Å, 6 Ga (2 at 2.76 and 4 at 3.20 Å) and 4 Sr (2 at 3.55 and 2 at 3.59 Å) [distorted cuboctahedron]"}, "lowest_mixture_of_other_formulas": [{"formula": "SrGa4", "space_group": "I4/mmm", "share_of_atoms": 0.5, "formation_energy_eV_per_atom": -0.479, "structure_is_from": "the Materials Project"}, {"formula": "SrZn2Sn2", "space_group": "P2_1/m", "share_of_atoms": 0.5, "formation_energy_eV_per_atom": -0.401, "structure_is_from": "the Materials Project"}], "energy_above_that_mixture_meV_per_atom": 35}, "notes_on_the_results": {"notes": ["The formation energy is relative to fcc Sr (ferromagnetic in r²SCAN, unlike the real metal; the moments lower that metal by about 8 meV per Sr atom), hcp Zn, α-Ga and grey Sn.", "No moments survive from a start with parallel spins.", "Its electrons could fill whole bands, but these overlap the next by at least 1.04 eV."]}, "run_times": {"relaxation_and_ground_state": ["The learned potential PET-MAD, first guess at the structure, which DFT may not use (5 atoms): 16 s on 4 vCPUs (AMD EPYC).", "r²SCAN single point, 4 runs (5 atoms): from 7 s (75 k-points, spin-polarised) to 19 s (864 k-points) on 4 vCPUs (AMD EPYC), summing to 46 s.", "r²SCAN relaxation (5 atoms, 320 k-points, 8 steps): 29 s on 4 vCPUs (AMD EPYC).", "r²SCAN relaxation (5 atoms, 864 k-points, 6 steps): 18 s on 16 vCPUs (AMD EPYC).", "r²SCAN single point with band energies (5 atoms, 432 k-points, bands at 326 k-points): 36 s on 4 vCPUs (AMD EPYC).", "r²SCAN single point with density of states (5 atoms, 243 k-points, 1,944-point k-mesh for the density of states): 18 s on 4 vCPUs (AMD EPYC).", "r²SCAN+SOC single point with density of states (5 atoms, 243 k-points, 1,944-point k-mesh for the density of states): 29 s on 16 vCPUs (AMD EPYC).", "Together these used 22 vCPU-minutes."]}}